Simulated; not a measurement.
{"material": "amorphous In₇₉Ga₂₁ oxide", "family": "amorphous oxide semiconductors", "design": {"base": "In", "second": "Ga", "second_percent": 21, "third": null, "third_percent": 0, "fourth": null, "fourth_percent": 0}, "nominal_atomic_percent": {"Ga": 8.4, "In": 31.6, "O": 60.0}, "method": "One cell of this glass, which learned potentials quenched from the melt and DFT then relaxed. One cell's values scatter about the glass's. Springs kept the hot anions from pairing. So fast a quench leaves more disorder than a real glass has, and the composition may really crystallise or unmix. VASP then calculated the cells in r²SCAN+rVV10 at one k-point, without spin. A cell counts as relaxed if no force is over 0.15 eV/Å. A learned potential proposes how the ions follow a strain or a field, and directions in which it slides are pinned. That can leave one cell's modulus a fifth too high. The moduli are Voigt's averages, an upper bound. Neighbours are counted within 1.32 times the cation's usual distance to its three nearest anions, and their means are over the cations. The mean bond length averages each kind of bond's median. The formation energy is from the elements' crystals and molecules, whose runs had their own cutoff and k-meshes, with no correction. The electrons' responses are plain r²SCAN's. The spectrum is of independent electrons on a finer mesh, with the empty bands raised by HSE06's shift. Tauc's line is fitted where α is 30,000 to 200,000 per cm, and no gap is given where it ends well below the cells' lowest transitions. The index is at 633 nm, from ε∞ in a finite field, with that spectrum's dispersion.", "check_against_measurements": {"summary": "Against measurements on dense films and bulk glasses of oxides and oxynitrides, this method's mean error, and its root-mean-square error in a change, were: density 1% low and 5% (45 cases); Young's modulus 18% low and 21% (29 cases); index 1% high and 3% (34 cases); dielectric constant κ 3% low and 37% (76 cases); Tauc gap 13% low and 23% (31 cases, and 1 with no value). Over amorphous materials of all sorts, they were 1% high and 2% for 50 bond lengths, and 1% high and 13% for 53 coordination numbers. No formation energy or thermal conductivity was compared.", "properties": {"density": {"bar": "met", "least_change_taken_as_resolved": "12%"}, "Young's modulus": {"bar": "missed, with an error in a change of 21% (23% among films), against a bar of 11% and 64% for predicting no change", "least_change_taken_as_resolved": "26%"}, "refractive index": {"bar": "missed, with an error in a change of 4.1% among films, against a bar of 3.5% and 19% for predicting no change", "least_change_taken_as_resolved": "7%"}, "dielectric constant κ": {"bar": "missed, with an error in a change of 37% (45% among films), against a bar of 15% and 90% for predicting no change", "least_change_taken_as_resolved": "57%"}, "mean bond length": {"bar": "missed, with an error in a change of 2.7% among films, against a bar of 2% and 22% for predicting no change", "least_change_taken_as_resolved": "4%"}, "mean coordination number": {"bar": "missed, with an error in a change of 13% (15% among films), against a bar of 10% and 69% for predicting no change", "least_change_taken_as_resolved": "17%"}}}, "atoms_in_the_cell": {"Ga": 9, "In": 31, "O": 60}, "density_g_per_cm3": 6.657, "youngs_modulus_gpa": 111.325, "mean_coordination": 5.5, "mean_bond_length_angstrom": 2.117, "formation_energy_ev_per_atom": -1.836, "static_dielectric_constant": 14.654, "bulk_modulus_gpa": 101.293, "shear_modulus_gpa": 42.27, "hse06_gap_between_levels_at_gamma_ev": 2.215, "failures": [], "structure_from_the_learned_potential": {"cubic_cell_side_angstrom": 10.903, "positions_angstrom": {"Ga": [[9.927, 0.175, 8.742], [6.844, 7.674, 1.541], [9.874, 1.926, 4.619], [3.93, 10.374, 3.657], [0.371, 2.348, 6.916], [3.616, 8.18, 1.314], [3.323, 2.515, 1.889], [4.336, 9.822, 6.506], [6.571, 8.391, 4.413]], "In": [[5.22, 4.657, 5.494], [4.492, 10.583, 10.701], [2.323, 5.303, 2.808], [7.991, 3.562, 7.416], [10.844, 5.325, 5.464], [1.785, 5.759, 10.859], [9.575, 8.909, 6.54], [10.683, 8.591, 0.082], [3.265, 7.295, 5.17], [7.351, 1.46, 10.652], [8.166, 5.388, 0.088], [6.507, 1.925, 3.385], [4.914, 1.912, 7.59], [10.711, 3.3, 2.071], [2.177, 9.097, 8.937], [5.225, 6.864, 9.737], [7.264, 6.633, 6.954], [2.557, 2.166, 4.839], [7.553, 9.115, 9.156], [1.059, 0.271, 1.734], [4.495, 3.731, 10.192], [10.254, 3.152, 9.977], [1.43, 10.086, 5.8], [5.484, 4.993, 2.16], [2.402, 4.926, 7.736], [10.357, 6.243, 8.752], [2.118, 1.487, 9.758], [8.254, 5.357, 4.029], [0.451, 7.962, 3.437], [7.206, 0.241, 6.078], [8.793, 10.567, 2.678]], "O": [[9.526, 2.402, 6.462], [9.812, 6.721, 4.149], [4.182, 2.873, 5.813], [7.377, 8.885, 2.794], [0.69, 1.24, 5.413], [10.431, 1.241, 2.836], [5.926, 2.411, 9.458], [1.354, 3.721, 6.238], [5.079, 7.116, 1.659], [7.563, 1.06, 1.743], [3.312, 10.892, 8.911], [2.022, 3.24, 3.124], [3.253, 0.182, 5.553], [3.802, 5.866, 6.524], [10.523, 9.412, 2.052], [7.488, 5.957, 2.09], [6.736, 2.192, 6.552], [8.892, 1.706, 9.32], [8.898, 4.623, 9.031], [4.815, 8.8, 4.915], [3.322, 4.359, 1.006], [3.653, 1.627, 0.273], [2.755, 0.868, 2.927], [1.107, 7.506, 9.71], [2.353, 9.023, 4.013], [9.032, 3.553, 0.753], [0.739, 6.279, 7.144], [3.885, 8.48, 10.342], [2.089, 7.259, 1.632], [6.275, 4.844, 7.362], [0.361, 9.881, 7.745], [9.957, 3.736, 4.013], [9.363, 9.915, 10.109], [7.122, 7.587, 10.649], [1.373, 10.189, 10.827], [0.782, 2.103, 0.465], [0.84, 4.542, 9.371], [3.511, 5.636, 9.499], [8.881, 7.603, 7.97], [3.25, 2.962, 8.58], [5.6, 0.264, 4.18], [5.558, 10.776, 7.359], [6.013, 5.071, 10.834], [1.522, 6.37, 4.409], [6.638, 6.605, 4.909], [0.614, 5.123, 1.589], [6.681, 3.961, 3.993], [0.412, 1.605, 8.57], [6.479, 10.483, 10.331], [8.557, 10.461, 7.626], [6.069, 7.906, 8.136], [8.335, 0.891, 4.379], [9.777, 6.707, 10.754], [4.197, 9.824, 1.831], [7.64, 9.102, 5.666], [2.893, 8.74, 6.925], [5.113, 2.888, 2.172], [4.174, 5.55, 3.766], [10.623, 9.377, 4.886], [8.792, 5.204, 6.186]]}}, "structure_relaxed_by_dft": {"cubic_cell_side_angstrom": 10.869, "positions_angstrom": {"Ga": [[9.9, 0.176, 8.701], [6.825, 7.658, 1.505], [9.847, 1.917, 4.616], [3.933, 10.33, 3.669], [0.367, 2.35, 6.905], [3.604, 8.151, 1.318], [3.302, 2.512, 1.884], [4.352, 9.75, 6.537], [6.545, 8.353, 4.37]], "In": [[5.214, 4.636, 5.498], [4.497, 10.543, 10.672], [2.297, 5.286, 2.802], [7.938, 3.533, 7.429], [10.805, 5.317, 5.452], [1.772, 5.745, 10.82], [9.56, 8.855, 6.502], [10.64, 8.569, 0.074], [3.266, 7.254, 5.151], [7.344, 1.498, 10.636], [8.127, 5.355, 0.082], [6.494, 1.922, 3.393], [4.889, 1.876, 7.56], [10.67, 3.278, 2.066], [2.179, 9.055, 8.908], [5.201, 6.825, 9.626], [7.24, 6.629, 6.91], [2.547, 2.158, 4.827], [7.504, 9.118, 9.095], [1.074, 0.257, 1.745], [4.482, 3.707, 10.157], [10.231, 3.134, 9.944], [1.441, 10.053, 5.788], [5.465, 4.985, 2.171], [2.391, 4.902, 7.711], [10.309, 6.233, 8.724], [2.121, 1.448, 9.731], [8.235, 5.337, 4.005], [0.454, 7.946, 3.414], [7.187, 0.23, 6.049], [8.776, 10.532, 2.67]], "O": [[9.484, 2.402, 6.455], [9.774, 6.721, 4.134], [4.162, 2.868, 5.799], [7.367, 8.871, 2.76], [0.693, 1.229, 5.409], [10.413, 1.231, 2.835], [5.939, 2.43, 9.397], [1.344, 3.725, 6.21], [5.066, 7.113, 1.752], [7.553, 1.07, 1.752], [3.335, 10.844, 8.858], [1.983, 3.232, 3.119], [3.272, 0.184, 5.588], [3.796, 5.845, 6.525], [10.498, 9.383, 2.031], [7.48, 5.944, 2.07], [6.694, 2.194, 6.494], [8.853, 1.719, 9.255], [8.87, 4.612, 9.014], [4.794, 8.765, 4.898], [3.308, 4.359, 1.011], [3.665, 1.629, 0.264], [2.76, 0.872, 2.939], [1.098, 7.477, 9.685], [2.345, 9.018, 3.984], [8.979, 3.504, 0.749], [0.729, 6.292, 7.116], [3.885, 8.432, 10.308], [2.051, 7.253, 1.636], [6.246, 4.853, 7.389], [0.373, 9.84, 7.725], [9.914, 3.734, 4.001], [9.326, 9.903, 10.084], [7.054, 7.578, 10.568], [1.396, 10.172, 10.781], [0.797, 2.092, 0.471], [0.832, 4.528, 9.325], [3.489, 5.609, 9.465], [8.836, 7.594, 7.959], [3.229, 2.933, 8.548], [5.61, 0.248, 4.181], [5.587, 10.722, 7.373], [5.98, 5.06, 10.807], [1.514, 6.358, 4.401], [6.595, 6.558, 4.87], [0.588, 5.106, 1.569], [6.663, 3.95, 3.977], [0.422, 1.59, 8.553], [6.48, 10.482, 10.302], [8.545, 10.426, 7.571], [6.005, 7.922, 8.044], [8.317, 0.872, 4.371], [9.717, 6.698, 10.729], [4.179, 9.809, 1.823], [7.619, 9.034, 5.645], [2.881, 8.677, 6.906], [5.096, 2.878, 2.174], [4.141, 5.51, 3.776], [10.591, 9.372, 4.851], [8.755, 5.187, 6.177]]}}, "run_times": ["melt and quench on the learned potential PET-MAD-S 1.6, 4 runs (100 atoms): 2,100 to 4,160 s each on 16 vCPUs (AMD EPYC, Intel Xeon).", "r²SCAN+rVV10 relaxation in VASP, 6 runs (100 atoms): 2,645 to 6,999 s each on 16 vCPUs (AMD EPYC, Intel Xeon).", "r²SCAN response to a field in VASP, 4 runs (100 atoms): 1,971 to 5,122 s each on 16 vCPUs (AMD EPYC).", "r²SCAN+rVV10 force constants in VASP, 4 runs (100 atoms): 1,336 to 2,499 s each on 16 vCPUs (AMD EPYC).", "r²SCAN+rVV10 elastic constants in VASP, 6 runs (100 atoms): 1,823 to 3,270 s each on 16 vCPUs (AMD EPYC, Intel Xeon).", "HSE06 levels in VASP, 4 runs (100 atoms): 212 to 392 s each on 16 vCPUs (AMD EPYC, Intel Xeon).", "r²SCAN optical spectrum in VASP, 4 runs (100 atoms): 1,193 to 2,923 s each on 16 vCPUs (AMD EPYC, Intel Xeon).", "melt and quench on the learned potential PET-MAD-S 1.6 (with VASP's single points, to correct its pressure), 2 runs (100 atoms): 2,698 to 4,990 s each on 16 vCPUs (AMD EPYC)."]}